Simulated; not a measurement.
{"material": "amorphous Ta₈₂Ti₁₈ oxide", "family": "amorphous high-κ oxides", "design": {"base": "Ta", "second": "Ti", "second_percent": 18, "third": null, "third_percent": 0, "fourth": null, "fourth_percent": 0, "nitrogen": 0}, "nominal_atomic_percent": {"O": 70.67, "Ta": 24.05, "Ti": 5.28}, "method": "One cell of this glass, which learned potentials quenched from the melt and DFT then relaxed. One cell's values scatter about the glass's. Springs kept the hot anions from pairing. So fast a quench leaves more disorder than a real glass has, and the composition may really crystallise or unmix. VASP then calculated the cells in r²SCAN+rVV10 at one k-point, without spin. A cell counts as relaxed if no force is over 0.15 eV/Å. A learned potential proposes how the ions follow a strain or a field, and directions in which it slides are pinned. That can leave one cell's modulus a fifth too high. The moduli are Voigt's averages, an upper bound. Neighbours are counted within 1.32 times the cation's usual distance to its three nearest anions, and their means are over the cations. The mean bond length averages each kind of bond's median. The formation energy is from the elements' crystals and molecules, whose runs had their own cutoff and k-meshes, with no correction. The electrons' responses are plain r²SCAN's. The spectrum is of independent electrons on a finer mesh, with the empty bands raised by HSE06's shift. Tauc's line is fitted where α is 30,000 to 200,000 per cm, and no gap is given where it ends well below the cells' lowest transitions. The index is at 633 nm, from ε∞ in a finite field, with that spectrum's dispersion.", "check_against_measurements": {"summary": "Against measurements on dense films and bulk glasses of oxides and oxynitrides, this method's mean error, and its root-mean-square error in a change, were: density 1% low and 5% (45 cases); Young's modulus 18% low and 21% (29 cases); index 1% high and 3% (34 cases); dielectric constant κ 3% low and 37% (76 cases); Tauc gap 13% low and 23% (31 cases, and 1 with no value). Over amorphous materials of all sorts, they were 1% high and 2% for 50 bond lengths, and 1% high and 13% for 53 coordination numbers. No formation energy or thermal conductivity was compared.", "properties": {"density": {"bar": "met", "least_change_taken_as_resolved": "12%"}, "Young's modulus": {"bar": "missed, with an error in a change of 21% (23% among films), against a bar of 11% and 64% for predicting no change", "least_change_taken_as_resolved": "26%"}, "refractive index": {"bar": "missed, with an error in a change of 4.1% among films, against a bar of 3.5% and 19% for predicting no change", "least_change_taken_as_resolved": "7%"}, "dielectric constant κ": {"bar": "missed, with an error in a change of 37% (45% among films), against a bar of 15% and 90% for predicting no change", "least_change_taken_as_resolved": "57%"}, "Tauc gap": {"bar": "missed, with an error in a change of 23%, against a bar of 9% and 39% for predicting no change", "least_change_taken_as_resolved": "26%"}, "mean bond length": {"bar": "missed, with an error in a change of 2.7% among films, against a bar of 2% and 22% for predicting no change", "least_change_taken_as_resolved": "4%"}, "mean coordination number": {"bar": "missed, with an error in a change of 13% (15% among films), against a bar of 10% and 69% for predicting no change", "least_change_taken_as_resolved": "17%"}}}, "atoms_in_the_cell": {"O": 70, "Ta": 24, "Ti": 5}, "density_g_per_cm3": 6.601, "youngs_modulus_gpa": 68.287, "mean_coordination": 5.552, "mean_bond_length_angstrom": 1.949, "formation_energy_ev_per_atom": -3.039, "static_dielectric_constant": 16.947, "refractive_index": 2.073, "tauc_gap_ev": 4.618, "bulk_modulus_gpa": 55.351, "shear_modulus_gpa": 26.378, "electronic_dielectric_constant": 4.117, "hse06_gap_between_levels_at_gamma_ev": 4.63, "failures": [], "structure_from_the_learned_potential": {"cubic_cell_side_angstrom": 11.263, "positions_angstrom": {"O": [[4.727, 8.316, 9.734], [7.638, 7.115, 5.374], [1.712, 4.134, 0.824], [9.577, 9.084, 4.579], [3.083, 1.148, 10.243], [3.994, 1.613, 6.934], [6.846, 6.598, 9.818], [6.852, 9.043, 8.409], [0.573, 2.124, 2.71], [10.411, 6.224, 5.075], [1.348, 10.195, 3.208], [8.402, 6.279, 2.795], [7.786, 11.122, 2.913], [10.372, 11.21, 3.145], [9.166, 8.879, 1.71], [1.873, 11.201, 7.483], [10.216, 1.958, 7.691], [10.938, 11.155, 0.749], [2.53, 7.411, 8.62], [3.051, 0.118, 4.762], [5.641, 7.996, 1.677], [7.636, 4.428, 0.761], [0.925, 4.817, 3.401], [4.395, 3.975, 8.267], [8.287, 0.708, 5.575], [5.311, 0.615, 3.522], [8.749, 6.823, 11.205], [6.546, 1.824, 8.274], [8.334, 0.262, 0.174], [4.766, 10.767, 1.118], [0.955, 8.418, 5.192], [4.739, 6.876, 4.483], [5.29, 6.944, 7.382], [0.783, 8.398, 0.673], [0.86, 3.762, 9.183], [2.923, 9.764, 10.764], [4.222, 3.014, 0.785], [2.725, 0.709, 1.77], [8.826, 2.446, 9.953], [5.343, 10.288, 6.526], [3.436, 7.774, 0.729], [8.401, 0.075, 8.52], [10.885, 5.652, 1.021], [3.973, 9.246, 3.278], [0.98, 9.371, 9.398], [10.831, 7.406, 2.872], [10.171, 9.909, 7.558], [7.429, 2.618, 3.03], [7.014, 4.336, 9.144], [9.649, 8.956, 10.427], [10.901, 3.164, 0.151], [2.226, 5.952, 10.72], [6.163, 4.658, 6.728], [0.202, 7.396, 7.433], [6.609, 4.916, 3.999], [5.858, 1.237, 10.705], [4.185, 5.51, 2.091], [6.147, 2.324, 5.459], [9.871, 4.84, 9.786], [9.621, 3.892, 2.745], [4.673, 5.369, 10.435], [2.248, 7.18, 2.976], [11.027, 0.032, 5.684], [6.779, 9.34, 11.015], [3.934, 10.448, 8.548], [2.118, 6.135, 5.671], [3.298, 8.938, 6.54], [0.109, 6.983, 10.1], [0.523, 0.923, 9.679], [8.938, 7.551, 8.4]], "Ta": [[4.134, 7.429, 2.742], [7.589, 1.09, 9.865], [0.833, 0.343, 2.106], [3.565, 4.737, 0.562], [9.553, 0.38, 6.913], [10.369, 7.575, 0.856], [6.149, 6.002, 5.372], [0.072, 3.79, 2.05], [9.194, 7.264, 4.19], [2.149, 10.99, 9.352], [2.073, 7.964, 10.517], [0.935, 6.566, 4.129], [3.571, 11.069, 6.525], [5.539, 5.424, 8.738], [10.781, 2.453, 9.522], [10.536, 8.473, 8.651], [9.123, 10.729, 1.693], [0.455, 5.057, 10.57], [5.083, 8.888, 7.911], [7.862, 8.209, 9.918], [5.466, 2.743, 7.171], [6.992, 1.231, 4.113], [1.965, 7.606, 6.81], [4.929, 9.08, 0.255]], "Ti": [[3.774, 11.007, 3.102], [4.275, 1.227, 0.304], [7.882, 4.453, 2.546], [11.198, 9.963, 4.524], [8.168, 5.119, 10.408]]}}, "structure_relaxed_by_dft": {"cubic_cell_side_angstrom": 11.278, "positions_angstrom": {"O": [[4.777, 8.334, 9.76], [7.638, 7.137, 5.33], [1.712, 4.163, 0.811], [9.599, 9.104, 4.588], [3.09, 1.144, 10.268], [3.986, 1.602, 6.973], [6.845, 6.595, 9.847], [6.857, 9.08, 8.425], [0.576, 2.116, 2.708], [10.4, 6.26, 5.073], [1.35, 10.194, 3.226], [8.435, 6.28, 2.744], [7.806, 11.132, 2.939], [10.392, 11.224, 3.144], [9.169, 8.869, 1.755], [1.865, 11.166, 7.5], [10.236, 1.98, 7.688], [10.953, 11.14, 0.743], [2.544, 7.504, 8.645], [3.07, 0.112, 4.767], [5.65, 7.975, 1.659], [7.623, 4.434, 0.739], [0.929, 4.818, 3.396], [4.416, 3.959, 8.313], [8.312, 0.723, 5.585], [5.324, 0.635, 3.504], [8.753, 6.825, 11.208], [6.572, 1.815, 8.292], [8.347, 0.286, 0.199], [4.77, 10.786, 1.107], [0.956, 8.434, 5.233], [4.731, 6.866, 4.48], [5.309, 6.963, 7.39], [0.763, 8.404, 0.704], [0.869, 3.771, 9.202], [2.928, 9.766, 10.782], [4.226, 3.023, 0.789], [2.733, 0.706, 1.791], [8.837, 2.448, 9.962], [5.355, 10.328, 6.552], [3.424, 7.786, 0.742], [8.447, 0.071, 8.54], [10.899, 5.648, 1.015], [4.011, 9.258, 3.265], [0.948, 9.402, 9.461], [10.859, 7.405, 2.877], [10.219, 9.934, 7.573], [7.434, 2.626, 3.024], [7.063, 4.356, 9.105], [9.644, 8.957, 10.47], [10.92, 3.147, 0.15], [2.233, 5.975, 10.714], [6.124, 4.666, 6.724], [0.206, 7.398, 7.485], [6.637, 4.936, 3.973], [5.869, 1.241, 10.716], [4.206, 5.52, 2.081], [6.153, 2.323, 5.471], [9.889, 4.832, 9.799], [9.632, 3.891, 2.717], [4.688, 5.37, 10.431], [2.25, 7.202, 3.016], [11.06, 0.045, 5.688], [6.797, 9.388, 11.03], [3.937, 10.462, 8.579], [2.083, 6.13, 5.704], [3.321, 8.948, 6.544], [0.092, 7.0, 10.128], [0.528, 0.93, 9.686], [8.932, 7.589, 8.415]], "Ta": [[4.127, 7.425, 2.734], [7.609, 1.076, 9.88], [0.83, 0.326, 2.108], [3.575, 4.752, 0.546], [9.577, 0.392, 6.922], [10.356, 7.569, 0.862], [6.157, 6.006, 5.357], [0.075, 3.78, 2.033], [9.196, 7.295, 4.155], [2.151, 10.997, 9.376], [2.046, 7.982, 10.559], [0.921, 6.547, 4.14], [3.569, 11.072, 6.536], [5.56, 5.435, 8.727], [10.795, 2.461, 9.523], [10.549, 8.498, 8.685], [9.136, 10.734, 1.703], [0.457, 5.068, 10.576], [5.078, 8.908, 7.927], [7.85, 8.218, 9.929], [5.465, 2.728, 7.196], [7.006, 1.242, 4.121], [1.956, 7.631, 6.812], [4.944, 9.09, 0.261]], "Ti": [[3.794, 11.021, 3.101], [4.292, 1.237, 0.302], [7.893, 4.457, 2.525], [11.222, 9.978, 4.546], [8.174, 5.118, 10.41]]}}, "run_times": ["melt and quench on the learned potential PET-MAD-S 1.6 (with VASP's single points, to correct its pressure), 6 runs (99 to 102 atoms): 5,666 to 8,362 s each on 4 vCPUs (AMD EPYC).", "r²SCAN+rVV10 relaxation in VASP, 6 runs (99 to 102 atoms): 467 to 5,455 s each on 16 vCPUs (AMD EPYC, Intel Xeon).", "r²SCAN response to a field in VASP, 4 runs (99 to 102 atoms): 1,741 to 4,110 s each on 16 vCPUs (AMD EPYC, Intel Xeon).", "r²SCAN+rVV10 force constants in VASP, 4 runs (99 to 102 atoms): 860 to 1,206 s each on 16 vCPUs (AMD EPYC).", "r²SCAN+rVV10 elastic constants in VASP, 6 runs (99 to 102 atoms): 1,045 to 1,786 s each on 16 vCPUs (AMD EPYC, Intel Xeon).", "HSE06 levels in VASP, 4 runs (99 to 102 atoms): 254 to 661 s each on 16 vCPUs (AMD EPYC).", "r²SCAN optical spectrum in VASP, 4 runs (99 to 102 atoms): 597 to 875 s each on 16 vCPUs (AMD EPYC, Intel Xeon)."]}